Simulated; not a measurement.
{"formula": "WMoTe4", "space_group": "P-6m2", "property": "spin–orbit splittings at the band edges", "method": {"name": "r²SCAN with spin–orbit coupling", "program": "The DFT code for the states' shares on the atoms", "known_error": "In our tests on 11 semiconductors with no atom heavier than tellurium, r²SCAN's split-off energies were typically 5% under the measured ones (in Carrier and Wei, arXiv:cond-mat/0403409), while its gaps are usually too narrow, and its spin splittings have had only one test against measurement (Sakano et al., arXiv:1205.3005)."}, "notes": ["The bands, and so the gap, were made self-consistent with spin–orbit coupling, with no atom moved.", "Coordinates of k are in the reciprocal axes of the conventional cell.", "The remaining notes are on the crystal's structure and ground state.", "Without spin–orbit coupling, a narrow gap in r²SCAN+rVV10 of a compound of Sb, Te, Hg or Tl can be too wide as well as too narrow.", "With spin–orbit coupling a gap in r²SCAN+rVV10 is usually too narrow, so it needn't be nearer the real one than the gap without."], "caution": "The crystal's structure or ground state is in some doubt; see the notes after the results.", "values": {"r²SCAN_gap_without_the_coupling_eV": 0.93, "r²SCAN_gap_with_the_coupling_eV": 0.66, "valence_top_at": "K", "conduction_bottom_at": "near k = (0.19, 0.19, 0)", "valence_spin_splitting_meV": 570, "conduction_spin_splitting_meV": 69}, "structure": {"cell": {"a": 3.54, "c": 14.195}, "sites": [["W", "1a", 0, 0, 0], ["Mo", "1d", "1/3", "2/3", 0.5], ["Te", "2g", 0, 0, 0.3736], ["Te", "2h", "1/3", "2/3", 0.1267]], "relaxed_in": "r²SCAN+rVV10", "starting_structure": "a calculated one from the Alexandria database"}, "ground_state": {"method": "r²SCAN+rVV10", "program": "dft", "energy_above_hull_meV_per_atom": 15, "magnetic_order": "none"}, "notes_on_the_results": {"notes": ["Without the coupling, neither edge is a threefold level that lies clear of the other bands, so no split-off energy is given.", "Spins at the valence edge: the band's two branches lie 566 meV apart, with their spins along [0 0 1]. The second branch is taken as the nearest level with an opposed spin that has over half in common with the edge (here 88%). That is the sum, over the atoms, of the smaller of the two states' shares on each, from a further run that projected them on atomic orbitals. A nearer level with an opposed spin lies 286 meV lower than the edge, but has only 21% in common with it by their shares on the atoms, and so is taken as another band's. The splitting includes any repulsion from that band. The edge is a valley away from the k-points at which time reversal makes them meet, so it has no linear coefficient.", "Spins at the conduction edge: the band's two branches lie 69 meV apart, with their spins along [0 0 1]. The edge is a valley away from the k-points at which time reversal makes them meet, so it has no linear coefficient.", "The remaining notes are on the crystal's structure and ground state.", "Another structure of this formula, one from Alexandria in space group Cm, lies 7 meV per atom below the crystal."]}, "run_times": {"this_property": ["r²SCAN single point, 2 runs (6 atoms): 12 s (363 k-points) and 13 s (98 k-points) on 4 vCPUs (Intel Xeon).", "r²SCAN single point with band energies, 2 runs (6 atoms, 243 k-points): 16 s (bands at 14 k-points) and 25 s (bands at 91 k-points) on 4 vCPUs (Intel Xeon).", "r²SCAN+SOC single point with band energies (6 atoms, 128 k-points, with a search for the band edges over many further k-points): 8 s on 16 vCPUs (AMD EPYC).", "r²SCAN+SOC single point with band energies (6 atoms, 128 k-points, bands at 3 k-points): 83 s on 4 vCPUs (Intel Xeon).", "Together these used 12 vCPU-minutes."]}}